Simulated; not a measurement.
{"material": "amorphous SiO₂/largely crystalline HfO₂ with an oxide layer of 75% Mo and 25% In", "family": "dipole layers between amorphous silica and largely crystalline hafnia", "design": {"dopant": "Mo", "codopant": "In", "share": 25}, "added_cations_1e14_per_cm2": {"In": 1.81, "Mo": 5.44}, "method": "Learned potentials made this structure. NEP89 quenched the two films, and PET-MAD relaxed them, and then, with every mass set to 25 u, melted the middle of the stack at 5000 K, held it at 3200 K for 4.5 ps, cooled it to 1400 K in 9 ps and then to 100 K, and relaxed it. r²SCAN at 500 eV (PAW, Γ point, dipole correction) then relaxed it for up to 12 steps, towards 0.12 eV/Å. Atoms tagged 0 stayed where the potentials put them, and those tagged 2 moved as one body. The undoped stacks' and crystalline oxides' values were calculated beforehand in the DFT code, with the same PAW files. A threshold shift is the vacuum step of a blank, which is the same stack with a layer of HfO₂, less this stack's.", "check_against_measurements": "This method missed its check: for six elements, differences between mean shifts were 0.32 V off, where 0.25 was allowed and predicting no change gives 0.44. That supports a large change's direction, and not its size. The other quantities are unchecked. No measured shift was compared for In. No measured shift was compared for Mo.", "limits": "There is no silicon channel, gate metal or fixed charge, and the layer was put at the interface by hand. The potentials have no explicit long-range electrostatics. PET-MAD's energies favour large dipoles more than r²SCAN's do, so it probably exaggerates differences between layers. The slab's free faces can set its gap. The melt's height is fixed by an assumed volume for each oxide, which the added thickness mostly repeats.", "note": "This is one small glass. Its step scatters from glass to glass by 0.6 to 1.2 V, depending on the layer, so only the mean of many is a prediction. A state's shares are as the DFT code divides it among the atoms, and another division would give other shares.", "zero_of_the_shifts": "The blank only adds HfO₂ to HfO₂, which should shift nothing, yet its vacuum step lies 0.26 ± 0.05 V from that of the stack with no layer, for an unknown cause. So the zero of these shifts is unsure by about that much, and those from the blank were mostly more negative than the measured ones.", "threshold_shift_of_all_cells_V": {"mean": -0.289, "standard_error": 0.073, "cells": 125, "mean_from_the_stack_with_no_layer": -0.028}, "r2SCAN": {"vacuum_step_hafnia_less_silica_eV": -0.878, "slab_gap_eV": 2.669, "highest_filled_state_shares": {"O": 0.97, "Si": 0.0, "Hf": 0.01, "Mo": 0.02, "In": 0.0}, "lowest_empty_state_shares": {"O": 0.42, "Si": 0.01, "Hf": 0.0, "Mo": 0.56, "In": 0.01}, "threshold_shift_V": -0.539, "largest_force_left_eV_per_angstrom": 0.103, "dopants": {"In": {"effective_coordination_number": 4.28, "oxygen_bond_angstrom": 2.082, "share_of_its_oxygens_on_Si": 0.33, "share_of_its_oxygens_on_Hf": 0.22}, "Mo": {"effective_coordination_number": 3.77, "oxygen_bond_angstrom": 1.777, "share_of_its_oxygens_on_Si": 0.21, "share_of_its_oxygens_on_Hf": 0.29}}, "Si_O_Si_bridges": 43, "oxygens_on_one_Si": 10, "O_O_bonds": 0}, "structure_from_the_learned_potentials": {"cell_angstrom": [10.5, 10.5, 31.0], "elements": "O O O O O O Si O O O O O Si Si O O Si O O Si O O Si Si O O O Si O Si Si O O O O O Si O O O Si O O Si Si Si O Si Si Si Si Si O O Si Si O O O O O Si O O Si O O O O O O O Hf O Hf Hf O Hf Hf Hf O Hf O O O O O O O Hf Hf O Hf Hf O O O O Hf O O O Hf O O O O Hf O O O O O Hf O O O Hf Hf Hf O Hf O O O Hf Hf O O O O O O O O O O Hf Hf O O O Hf O O O O Mo O O O Mo O O O Mo O In Mo O O O O O O O O Mo Mo O O O In", "tags": "11011101000011110100001111110101011001101010001011111001111110011000000121112121222212212121211121221121211211122111211112222122112212222121112211111111111111111111111111111", "positions_angstrom": [[4.887, 4.923, 13.139], [1.267, 0.197, 11.975], [5.738, 10.232, 6.561], [2.719, 8.604, 12.611], [5.767, 7.55, 11.257], [1.44, 1.861, 13.944], [6.43, 6.566, 7.789], [10.194, 5.25, 11.386], [1.25, 0.537, 7.674], [0.655, 1.933, 5.554], [3.642, 8.702, 6.999], [6.142, 5.999, 9.311], [3.664, 4.465, 12.17], [4.958, 6.539, 10.261], [10.05, 1.352, 9.372], [8.599, 9.575, 21.796], [0.728, 7.141, 8.19], [2.326, 1.926, 9.655], [9.621, 7.134, 5.644], [8.644, 1.46, 8.528], [10.139, 5.967, 7.948], [3.02, 0.403, 5.881], [0.556, 4.3, 12.37], [0.377, 1.356, 12.717], [7.177, 1.007, 11.44], [9.404, 0.679, 12.854], [4.069, 2.34, 14.972], [7.316, 7.512, 11.821], [0.461, 9.756, 5.448], [2.802, 10.178, 12.156], [0.999, 1.764, 8.711], [4.104, 5.26, 10.804], [2.16, 6.698, 7.538], [0.66, 7.257, 9.84], [5.071, 2.078, 10.152], [4.944, 6.432, 7.075], [1.363, 0.512, 6.058], [7.63, 2.452, 9.358], [6.938, 0.442, 13.968], [7.773, 0.113, 8.302], [3.788, 1.158, 9.793], [8.379, 9.39, 6.132], [6.631, 3.698, 11.525], [7.14, 9.61, 7.189], [4.124, 10.233, 6.939], [3.674, 7.267, 7.71], [3.508, 2.839, 12.417], [10.28, 2.947, 6.539], [10.099, 6.823, 11.006], [7.815, 0.139, 12.679], [3.112, 1.938, 13.767], [6.633, 2.323, 10.642], [7.275, 6.117, 12.702], [0.056, 8.493, 7.595], [9.87, 8.713, 6.142], [10.054, 3.264, 18.48], [7.695, 9.001, 12.402], [8.561, 7.252, 10.753], [2.081, 4.859, 12.301], [6.198, 6.221, 15.85], [3.347, 4.63, 19.825], [9.252, 5.818, 6.591], [8.962, 2.128, 7.077], [0.872, 8.783, 15.085], [6.513, 4.67, 12.886], [9.746, 4.379, 5.948], [3.961, 7.389, 9.305], [6.796, 8.162, 7.852], [7.65, 5.815, 6.997], [4.055, 0.388, 8.432], [0.745, 3.134, 7.854], [3.634, 10.418, 10.829], [5.119, 6.798, 24.021], [5.857, 3.741, 17.419], [5.156, 0.612, 20.186], [8.476, 5.943, 19.938], [5.119, 2.914, 25.495], [6.863, 8.495, 21.474], [3.369, 4.21, 25.125], [1.6, 0.348, 19.763], [1.619, 2.915, 25.497], [6.87, 9.462, 25.122], [10.369, 0.432, 23.736], [6.869, 2.961, 23.54], [3.311, 7.115, 20.152], [5.122, 8.167, 25.492], [5.119, 0.107, 25.547], [5.431, 1.193, 18.216], [3.367, 2.96, 23.54], [1.648, 5.905, 20.136], [3.369, 9.461, 25.122], [9.205, 8.768, 17.469], [6.867, 4.211, 25.124], [10.443, 3.193, 21.457], [6.867, 9.936, 19.99], [8.73, 4.374, 21.378], [3.369, 0.433, 23.733], [3.771, 8.776, 16.588], [8.617, 6.797, 24.022], [10.373, 8.211, 23.536], [6.898, 2.012, 19.971], [6.746, 4.711, 19.883], [10.37, 9.458, 25.124], [1.518, 1.855, 21.856], [3.37, 5.683, 23.735], [8.23, 6.242, 17.902], [5.123, 1.868, 21.838], [1.619, 6.797, 24.02], [8.721, 1.849, 21.848], [3.275, 1.619, 19.973], [5.051, 4.362, 21.682], [8.62, 8.166, 25.493], [8.619, 0.108, 25.552], [6.86, 3.392, 21.455], [1.545, 4.411, 21.562], [2.106, 6.977, 18.032], [10.37, 2.958, 23.542], [8.547, 0.498, 20.316], [10.339, 8.428, 21.41], [3.312, 3.173, 21.348], [5.097, 9.669, 21.753], [5.12, 1.548, 24.022], [3.37, 8.21, 23.538], [1.619, 5.356, 25.548], [5.119, 5.357, 25.549], [5.086, 5.847, 20.204], [1.619, 1.547, 24.024], [8.62, 2.916, 25.497], [1.704, 9.655, 18.205], [10.368, 7.084, 19.864], [8.616, 5.356, 25.551], [6.868, 5.683, 23.735], [1.529, 7.075, 21.887], [6.873, 8.211, 23.537], [1.619, 8.165, 25.491], [6.872, 0.435, 23.734], [1.62, 0.106, 25.55], [3.461, 8.525, 21.524], [10.368, 4.211, 25.126], [1.774, 9.596, 21.327], [5.139, 7.072, 21.899], [8.65, 7.065, 21.817], [8.621, 1.548, 24.025], [10.367, 5.683, 23.737], [6.845, 7.17, 20.005], [8.659, 7.11, 15.208], [0.058, 7.594, 12.42], [0.747, 4.506, 15.708], [0.086, 4.434, 13.958], [0.047, 2.06, 19.546], [0.252, 2.775, 11.91], [3.594, 8.152, 18.141], [0.237, 3.231, 16.999], [8.494, 0.718, 18.234], [10.24, 9.983, 20.008], [7.491, 7.116, 16.448], [8.467, 3.314, 18.306], [6.071, 2.144, 14.636], [6.744, 2.41, 17.916], [3.519, 0.41, 13.382], [0.014, 4.556, 19.386], [7.204, 1.592, 16.339], [0.286, 6.023, 16.402], [2.0, 6.489, 14.298], [7.093, 3.809, 14.095], [9.371, 0.1, 15.518], [3.918, 9.502, 19.508], [8.302, 10.186, 16.746], [1.374, 7.898, 13.66], [4.923, 6.994, 18.257], [6.886, 9.004, 16.459], [2.407, 4.382, 15.731], [0.608, 8.148, 17.189]]}, "structure_after_r2SCAN": {"cell_angstrom": [10.5, 10.5, 31.0], "elements": "O O O O O O Si O O O O O Si Si O O Si O O Si O O Si Si O O O Si O Si Si O O O O O Si O O O Si O O Si Si Si O Si Si Si Si Si O O Si Si O O O O O Si O O Si O O O O O O O Hf O Hf Hf O Hf Hf Hf O Hf O O O O O O O Hf Hf O Hf Hf O O O O Hf O O O Hf O O O O Hf O O O O O Hf O O O Hf Hf Hf O Hf O O O Hf Hf O O O O O O O O O O Hf Hf O O O Hf O O O O Mo O O O Mo O O O Mo O In Mo O O O O O O O O Mo Mo O O O In", "tags": "11011101000011110100001111110101011001101010001011111001111110011000000121112121222212212121211121221121211211122111211112222122112212222121112211111111111111111111111111111", "positions_angstrom": [[4.906, 4.99, 13.162], [1.296, 0.306, 12.025], [5.738, 10.232, 6.561], [2.731, 8.707, 12.665], [5.777, 7.602, 11.237], [1.468, 1.926, 13.997], [6.43, 6.566, 7.789], [10.216, 5.383, 11.527], [1.25, 0.537, 7.674], [0.655, 1.933, 5.554], [3.642, 8.702, 6.999], [6.142, 5.999, 9.311], [3.668, 4.535, 12.215], [4.97, 6.566, 10.265], [10.053, 1.349, 9.371], [8.335, 10.133, 21.978], [0.728, 7.141, 8.19], [2.33, 1.933, 9.644], [9.621, 7.134, 5.644], [8.644, 1.46, 8.528], [10.139, 5.967, 7.948], [3.02, 0.403, 5.881], [0.559, 4.417, 12.518], [0.392, 1.45, 12.79], [7.161, 1.102, 11.546], [9.438, 0.72, 12.904], [4.059, 2.493, 14.986], [7.311, 7.593, 11.842], [0.461, 9.756, 5.448], [2.832, 10.278, 12.192], [0.999, 1.764, 8.711], [4.097, 5.314, 10.839], [2.16, 6.698, 7.538], [0.647, 7.278, 9.839], [5.087, 2.093, 10.15], [4.944, 6.432, 7.075], [1.363, 0.512, 6.058], [7.646, 2.445, 9.384], [7.035, 0.543, 14.095], [7.773, 0.113, 8.302], [3.8, 1.179, 9.787], [8.379, 9.39, 6.132], [6.614, 3.777, 11.5], [7.14, 9.61, 7.189], [4.124, 10.233, 6.939], [3.674, 7.267, 7.71], [3.51, 2.907, 12.418], [10.28, 2.947, 6.539], [10.098, 6.922, 11.039], [7.838, 0.218, 12.756], [3.12, 2.034, 13.792], [6.637, 2.371, 10.665], [7.274, 6.196, 12.715], [0.056, 8.493, 7.595], [9.87, 8.713, 6.142], [9.812, 3.776, 18.635], [7.665, 9.086, 12.437], [8.555, 7.331, 10.77], [2.1, 4.941, 12.429], [6.143, 6.733, 15.944], [3.086, 5.141, 20.01], [9.252, 5.818, 6.591], [8.962, 2.128, 7.077], [0.809, 9.083, 15.048], [6.526, 4.737, 12.876], [9.746, 4.379, 5.948], [3.961, 7.389, 9.305], [6.796, 8.162, 7.852], [7.65, 5.815, 6.997], [4.055, 0.388, 8.432], [0.745, 3.134, 7.854], [3.644, 10.46, 10.845], [4.844, 7.378, 24.202], [5.651, 4.194, 17.523], [4.89, 1.146, 20.351], [8.213, 6.494, 20.118], [4.844, 3.494, 25.676], [6.593, 9.041, 21.651], [3.094, 4.79, 25.306], [1.319, 0.852, 19.862], [1.344, 3.495, 25.678], [6.595, 10.041, 25.303], [10.094, 1.011, 23.917], [6.594, 3.54, 23.721], [3.059, 7.63, 20.327], [4.847, 8.746, 25.674], [4.844, 0.686, 25.728], [5.174, 1.697, 18.366], [3.092, 3.539, 23.721], [1.377, 6.448, 20.314], [3.094, 10.041, 25.303], [9.108, 9.269, 17.547], [6.592, 4.79, 25.306], [10.18, 3.734, 21.64], [6.605, 10.48, 20.182], [8.478, 4.924, 21.54], [3.094, 1.012, 23.914], [3.518, 9.222, 16.74], [8.342, 7.376, 24.204], [10.098, 8.791, 23.717], [6.648, 2.547, 20.1], [6.496, 5.24, 20.049], [10.094, 10.038, 25.305], [1.253, 2.423, 22.052], [3.095, 6.263, 23.917], [8.055, 6.786, 18.077], [4.869, 2.424, 21.992], [1.344, 7.376, 24.201], [8.433, 2.408, 22.023], [2.994, 2.116, 20.158], [4.794, 4.904, 21.859], [8.345, 8.745, 25.675], [8.344, 0.687, 25.733], [6.605, 3.922, 21.61], [1.265, 4.966, 21.73], [1.854, 7.482, 18.231], [10.095, 3.538, 23.724], [8.284, 1.032, 20.503], [10.078, 8.976, 21.59], [3.042, 3.702, 21.52], [4.811, 10.228, 21.923], [4.845, 2.127, 24.203], [3.095, 8.79, 23.719], [1.344, 5.936, 25.729], [4.844, 5.936, 25.73], [4.826, 6.365, 20.39], [1.344, 2.126, 24.205], [8.346, 3.496, 25.678], [1.463, 10.165, 18.317], [10.105, 7.6, 20.084], [8.34, 5.936, 25.732], [6.593, 6.262, 23.916], [1.277, 7.643, 22.068], [6.598, 8.791, 23.718], [1.344, 8.745, 25.672], [6.597, 1.014, 23.916], [1.345, 0.686, 25.731], [3.197, 9.055, 21.698], [10.093, 4.79, 25.308], [1.529, 10.137, 21.44], [4.875, 7.628, 22.077], [8.369, 7.63, 22.001], [8.346, 2.128, 24.207], [10.092, 6.263, 23.918], [6.58, 7.712, 20.178], [8.633, 7.58, 15.362], [0.038, 7.807, 12.391], [0.693, 4.862, 15.867], [0.1, 4.561, 14.101], [-0.228, 2.58, 19.719], [0.239, 2.894, 12.03], [3.371, 8.631, 18.312], [0.065, 3.679, 17.185], [8.256, 1.158, 18.402], [9.972, 10.508, 20.177], [7.417, 7.638, 16.569], [8.233, 3.779, 18.388], [6.055, 2.243, 14.633], [6.514, 2.858, 18.024], [3.571, 0.516, 13.402], [-0.244, 5.078, 19.517], [7.004, 1.976, 16.461], [0.24, 6.417, 16.469], [1.821, 6.671, 14.33], [7.122, 3.872, 14.069], [9.376, 0.744, 15.766], [3.709, 9.983, 19.642], [8.21, 10.711, 16.862], [1.305, 8.117, 13.672], [4.672, 7.449, 18.418], [6.804, 9.492, 16.547], [2.347, 4.686, 15.984], [0.482, 8.63, 17.183]]}, "run_times": ["melt and quench of 2 cells with the learned potential PET-MAD, 64 runs (173 atoms): 3,303 to 6,552 s each on 4 vCPUs (AMD EPYC).", "r²SCAN relaxation, 128 runs (173 atoms): 122 to 1,024 s each on 16 vCPUs (AMD EPYC, Intel Xeon).", "HSE06 single point, 3 runs (173 atoms): 577 to 1,211 s each on 16 vCPUs (AMD EPYC, Intel Xeon)."]}